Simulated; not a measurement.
{"material": "amorphous Al₀.₈Sm₀.₂O₁.₀₉N₀.₂₇ on GaN", "family": "amorphous insulators on GaN and silicon carbide", "design": {"channel": "GaN", "host": "Al", "guest": "Sm", "share": 0.2, "nitrogen": 0.2}, "what": "one cell of amorphous Al₀.₈Sm₀.₂O₁.₀₉N₀.₂₇", "formula": "Al40Sm10N14O54", "method": "Quenched from the melt with the learned potential PET-MAD, which also gave the vibrations, and relaxed with its cell in r²SCAN (our DFT code). The gap with vibrations is from one snapshot, so its difference from the gap at rest is noisy. A gap is at Γ. It passes over one filled level for every 20 anions, and up to as many empty ones that are spread over fewer than ten atoms. Our DFT code is version 0.2.0, and VASP is version 6.6.1, in our patched build r10. PET-MAD gives forces in two ways, as the gradient of its energy and by a quicker direct prediction, which needn't agree with it. This cell was quenched with the gradient, and the glasses in the method's own check against measurements with the direct forces. The optical permittivity is from r²SCAN in VASP.", "check_against_measurements": {"summary": "Barriers for holes were compared with 18 photoemission values from three groups, mostly of simple oxides on GaN. A change of insulator within one group's values was 0.63 eV off, against 1.03 eV for predicting no change, but among the metal oxides alone it was hardly better than predicting no change. Barriers for electrons failed the same check (1.6 eV off, no better than no change), and oxynitrides, the interface's own dipole and the other properties are unchecked.", "properties": {"barrier for holes": {"bar": "missed, with an error in a change of 0.63 eV, where 0.5 was allowed and predicting no change gives 1.03", "least_change_taken_as_resolved": "0.65 eV"}}, "failed": {"barrier for electrons": "an error in a change of 1.63 eV, against a bar of 0.50 and 1.60 for predicting no change"}}, "known_limit": "Against 12 measured cases on GaN and SiC, ten of this method's conduction edges were within about 0.8 eV, as often high as low. MgO's was about 3 eV too low, and that of an oxide of Al and Ti 1.5 eV too high. So a change in the barrier for electrons between insulators was no better than predicting none. Where our DFT code holds a lanthanide's 4f shell in the core, it uses pslibrary's PAW files with an added f projector. That projector was set by agreement with VASP, so a repeat in VASP isn't wholly independent.", "caveats": ["The learned potential treated Sm as Y. DFT has Sm with its 4f shell in the core, so the edges leave out any 4f levels.", "By our own rule, a cell is partly crystallised if its cations' strongest Bragg peak is over half a perfect crystal's. Glassy ones have 0.15 to 0.4 of it, and some lie between.", "The hybrid's gaps of these glasses can miss those of real films by about 2 eV either way. Silica's is 9.9 eV against a measured 8.9 (Afanas'ev and Stesmans, 2000), and MgO's barriers on GaN are 2.3 eV for holes and 0.1 for electrons, against a measured 1.2 and 2.8 (Supardan and colleagues, 2019)."], "quench_ps": 13.8, "partly_crystallised": false, "density_g_cm3": 4.005, "optical_permittivity_zz": 3.268, "gap_ev": {"r2scan": 3.442, "hse06": 4.316, "dielectric_dependent_pbe0": 5.522, "dielectric_dependent_pbe0_with_vibrations": 5.357}, "cations": {"Al": {"anions_around": 4.15, "median_bond_angstrom": 1.812}, "Sm": {"anions_around": 6.6, "median_bond_angstrom": 2.418}}, "largest_force_left_ev_angstrom": 0.032, "structure_from_learned_potential": {"lattice_angstrom": [[11.406, 0.0, 0.0], [0.0, 11.406, 0.0], [0.0, 0.0, 11.406]], "sites_fractional": [["N", 0.904, 0.1224, 0.8479], ["O", 0.3063, 0.4178, 0.0589], ["N", 0.5232, 0.7664, 0.3183], ["O", 0.3093, 0.7633, 0.4653], ["O", 0.5049, 0.3562, 0.4199], ["O", 0.637, 0.5285, 0.3147], ["O", 0.8831, 0.9713, 0.0723], ["Al", 0.9159, 0.2033, 0.7051], ["Sm", 0.3148, 0.6164, 0.0919], ["Sm", 0.6299, 0.7714, 0.4814], ["O", 0.5943, 0.1948, 0.7713], ["N", 0.2177, 0.924, 0.5944], ["O", 0.2804, 0.1729, 0.6826], ["N", 0.1581, 0.0155, 0.861], ["Al", 0.2286, 0.3695, 0.9319], ["O", 0.028, 0.8086, 0.9555], ["Al", 0.4183, 0.8395, 0.8433], ["Al", 0.3697, 0.8523, 0.5854], ["Sm", 0.6767, 0.3687, 0.8245], ["Sm", 0.6255, 0.2968, 0.2937], ["O", 0.7737, 0.7172, 0.3462], ["Al", 0.2322, 0.4752, 0.3278], ["Al", 0.3238, 0.304, 0.1602], ["Al", 0.923, 0.8223, 0.0748], ["Al", 0.9574, 0.4565, 0.7492], ["Sm", 0.9213, 0.8578, 0.3851], ["Al", 0.4549, 0.8718, 0.2114], ["O", 0.4385, 0.007, 0.2818], ["O", 0.8551, 0.3469, 0.945], ["Al", 0.769, 0.0639, 0.4752], ["Al", 0.5299, 0.4182, 0.0632], ["Al", 0.0047, 0.7266, 0.8271], ["O", 0.1833, 0.5007, 0.4699], ["O", 0.167, 0.9567, 0.0855], ["Sm", 0.9363, 0.1136, 0.1934], ["Sm", 0.2683, 0.1136, 0.3277], ["Al", 0.6565, 0.8493, 0.9839], ["O", 0.372, 0.5544, 0.3114], ["N", 0.781, 0.7529, 0.0306], ["O", 0.1622, 0.6131, 0.978], ["Al", 0.1832, 0.0842, 0.6007], ["N", 0.902, 0.0664, 0.3824], ["Al", 0.0506, 0.578, 0.4934], ["N", 0.9435, 0.5433, 0.3682], ["N", 0.1371, 0.9492, 0.337], ["Al", 0.5007, 0.5062, 0.3908], ["O", 0.5568, 0.5399, 0.7558], ["O", 0.1553, 0.1671, 0.4711], ["O", 0.1512, 0.557, 0.2235], ["Al", 0.0144, 0.0156, 0.781], ["Al", 0.1796, 0.1087, 0.0225], ["Al", 0.1102, 0.8167, 0.6511], ["Al", 0.9889, 0.2609, 0.9225], ["O", 0.1427, 0.7057, 0.7521], ["N", 0.941, 0.5804, 0.8586], ["O", 0.6756, 0.3865, 0.1138], ["O", 0.0662, 0.749, 0.5073], ["Al", 0.5531, 0.6137, 0.9043], ["O", 0.2581, 0.2156, 0.9208], ["O", 0.5661, 0.8586, 0.1065], ["Al", 0.1859, 0.855, 0.4486], ["Al", 0.1588, 0.8577, 0.2071], ["O", 0.0325, 0.3128, 0.7706], ["O", 0.7947, 0.1738, 0.5892], ["O", 0.2681, 0.1623, 0.1404], ["O", 0.8929, 0.3128, 0.2225], ["Al", 0.8229, 0.6076, 0.9732], ["Al", 0.0054, 0.6137, 0.2264], ["O", 0.4979, 0.9173, 0.5255], ["O", 0.6338, 0.1186, 0.4146], ["O", 0.5585, 0.7721, 0.8901], ["O", 0.2901, 0.7902, 0.9234], ["O", 0.0811, 0.3813, 0.9798], ["Al", 0.8087, 0.322, 0.0889], ["O", 0.4766, 0.3169, 0.1704], ["Al", 0.9175, 0.3807, 0.3599], ["O", 0.0404, 0.1719, 0.0434], ["Al", 0.774, 0.5645, 0.4022], ["O", 0.7816, 0.1685, 0.0837], ["O", 0.0269, 0.5131, 0.6283], ["Al", 0.6032, 0.5295, 0.6103], ["O", 0.257, 0.3291, 0.296], ["O", 0.7694, 0.3877, 0.4174], ["O", 0.3955, 0.3913, 0.6542], ["Sm", 0.197, 0.3764, 0.6367], ["O", 0.929, 0.5593, 0.0939], ["Al", 0.0377, 0.526, 0.9853], ["O", 0.5188, 0.5773, 0.0735], ["N", 0.4244, 0.0026, 0.8417], ["Al", 0.5649, 0.0669, 0.843], ["O", 0.6407, 0.3769, 0.6167], ["Al", 0.7799, 0.3283, 0.5607], ["O", 0.5063, 0.5971, 0.5132], ["O", 0.5013, 0.3886, 0.912], ["N", 0.0223, 0.095, 0.6379], ["N", 0.0069, 0.777, 0.2081], ["O", 0.3968, 0.1296, 0.4711], ["O", 0.3954, 0.6005, 0.8893], ["O", 0.6947, 0.5441, 0.9246], ["Al", 0.3756, 0.7115, 0.338], ["Al", 0.247, 0.631, 0.8444], ["Al", 0.4118, 0.4645, 0.7936], ["Al", 0.0006, 0.1483, 0.4826], ["O", 0.9621, 0.3003, 0.4829], ["Al", 0.1691, 0.8829, 0.9492], ["O", 0.7304, 0.599, 0.5497], ["N", 0.3085, 0.7845, 0.2065], ["Sm", 0.4866, 0.2464, 0.5923], ["O", 0.9853, 0.8593, 0.7347], ["O", 0.8409, 0.3616, 0.7008], ["Sm", 0.6466, 0.6857, 0.1926], ["Al", 0.5018, 0.0317, 0.42], ["Al", 0.8137, 0.0666, 0.969], ["O", 0.762, 0.9117, 0.4966], ["N", 0.2449, 0.4653, 0.8038], ["Al", 0.2941, 0.0989, 0.8193], ["O", 0.6808, 0.9937, 0.9197], ["O", 0.3988, 0.7739, 0.7079]]}, "structure_after_r2scan": {"lattice_angstrom": [[11.471, -0.139, -0.138], [-0.139, 11.271, 0.073], [-0.138, 0.073, 11.686]], "sites_fractional": [["N", 0.9051, 0.1212, 0.8433], ["O", 0.3035, 0.4194, 0.0542], ["N", 0.5258, 0.7674, 0.3182], ["O", 0.3128, 0.7654, 0.4644], ["O", 0.499, 0.3488, 0.4205], ["O", 0.635, 0.5184, 0.3204], ["O", 0.8884, 0.9727, 0.0703], ["Al", 0.9183, 0.2051, 0.7029], ["Sm", 0.317, 0.6257, 0.0883], ["Sm", 0.6329, 0.7687, 0.4864], ["O", 0.5965, 0.1901, 0.7759], ["N", 0.2184, 0.9203, 0.5928], ["O", 0.2867, 0.1662, 0.6866], ["N", 0.1586, 0.0138, 0.8643], ["Al", 0.2272, 0.3705, 0.9282], ["O", 0.0264, 0.8085, 0.9541], ["Al", 0.4153, 0.8379, 0.8473], ["Al", 0.3702, 0.8511, 0.588], ["Sm", 0.6785, 0.3697, 0.83], ["Sm", 0.6234, 0.2935, 0.2946], ["O", 0.7728, 0.7133, 0.3533], ["Al", 0.2275, 0.4782, 0.3254], ["Al", 0.3173, 0.3089, 0.1585], ["Al", 0.9256, 0.8234, 0.0718], ["Al", 0.9565, 0.4636, 0.744], ["Sm", 0.9252, 0.8577, 0.3855], ["Al", 0.461, 0.8756, 0.2126], ["O", 0.451, 0.0118, 0.2825], ["O", 0.855, 0.3474, 0.948], ["Al", 0.7768, 0.0674, 0.4761], ["Al", 0.5238, 0.4152, 0.0588], ["Al", 0.006, 0.7287, 0.827], ["O", 0.1801, 0.505, 0.4634], ["O", 0.1656, 0.9558, 0.086], ["Sm", 0.9454, 0.1177, 0.1947], ["Sm", 0.2709, 0.1109, 0.3258], ["Al", 0.6559, 0.8496, 0.988], ["O", 0.3697, 0.5555, 0.3133], ["N", 0.7817, 0.7548, 0.0291], ["O", 0.1598, 0.6114, 0.9708], ["Al", 0.1877, 0.0802, 0.6027], ["N", 0.9082, 0.073, 0.3865], ["Al", 0.0487, 0.5772, 0.4889], ["N", 0.9407, 0.5459, 0.3649], ["N", 0.1359, 0.9438, 0.3376], ["Al", 0.4961, 0.5005, 0.3914], ["O", 0.5545, 0.5438, 0.7541], ["O", 0.1654, 0.1632, 0.4756], ["O", 0.1467, 0.5574, 0.2209], ["Al", 0.0176, 0.0174, 0.7805], ["Al", 0.1777, 0.1094, 0.0181], ["Al", 0.1112, 0.8138, 0.651], ["Al", 0.9855, 0.2628, 0.9189], ["O", 0.1418, 0.7065, 0.756], ["N", 0.9365, 0.5821, 0.8563], ["O", 0.6707, 0.3815, 0.1049], ["O", 0.0682, 0.7465, 0.5091], ["Al", 0.5508, 0.6142, 0.9026], ["O", 0.2575, 0.2163, 0.9182], ["O", 0.5677, 0.8603, 0.1076], ["Al", 0.1874, 0.8517, 0.4503], ["Al", 0.1588, 0.8572, 0.2083], ["O", 0.0264, 0.3179, 0.7699], ["O", 0.8035, 0.18, 0.5865], ["O", 0.2628, 0.1651, 0.1364], ["O", 0.8843, 0.318, 0.225], ["Al", 0.8218, 0.6111, 0.9706], ["Al", 0.0029, 0.612, 0.2229], ["O", 0.5002, 0.9143, 0.5309], ["O", 0.6385, 0.1164, 0.4207], ["O", 0.557, 0.7748, 0.8927], ["O", 0.2918, 0.7913, 0.9322], ["O", 0.081, 0.3825, 0.973], ["Al", 0.8061, 0.3232, 0.0882], ["O", 0.4701, 0.3205, 0.1703], ["Al", 0.9185, 0.3802, 0.3622], ["O", 0.0407, 0.1723, 0.0349], ["Al", 0.7732, 0.5592, 0.4078], ["O", 0.787, 0.1674, 0.0788], ["O", 0.0254, 0.5192, 0.6248], ["Al", 0.5953, 0.5254, 0.6121], ["O", 0.2515, 0.332, 0.2902], ["O", 0.7765, 0.3837, 0.4272], ["O", 0.392, 0.394, 0.6535], ["Sm", 0.1888, 0.3723, 0.6287], ["O", 0.9284, 0.5583, 0.088], ["Al", 0.0336, 0.5253, 0.9823], ["O", 0.5178, 0.5752, 0.0687], ["N", 0.4233, 0.0024, 0.8481], ["Al", 0.5652, 0.0638, 0.8498], ["O", 0.6318, 0.3733, 0.6213], ["Al", 0.7658, 0.3319, 0.5688], ["O", 0.5027, 0.5907, 0.5114], ["O", 0.4954, 0.3898, 0.9094], ["N", 0.0296, 0.1027, 0.6406], ["N", 0.007, 0.7761, 0.2034], ["O", 0.3975, 0.1151, 0.4739], ["O", 0.3944, 0.6029, 0.8834], ["O", 0.6912, 0.5493, 0.9254], ["Al", 0.3767, 0.7149, 0.3395], ["Al", 0.2444, 0.625, 0.8421], ["Al", 0.4082, 0.4658, 0.7899], ["Al", 0.0102, 0.1547, 0.4843], ["O", 0.9921, 0.3086, 0.4723], ["Al", 0.17, 0.8809, 0.9536], ["O", 0.7275, 0.5878, 0.5515], ["N", 0.3099, 0.7914, 0.2116], ["Sm", 0.4774, 0.2358, 0.603], ["O", 0.9893, 0.8597, 0.7318], ["O", 0.8381, 0.3689, 0.6981], ["Sm", 0.6495, 0.682, 0.1939], ["Al", 0.5068, 0.0275, 0.4234], ["Al", 0.8195, 0.067, 0.9673], ["O", 0.7697, 0.9143, 0.5002], ["N", 0.243, 0.4633, 0.7997], ["Al", 0.2952, 0.0976, 0.8245], ["O", 0.6827, 0.9944, 0.9236], ["O", 0.3909, 0.7765, 0.7132]]}, "run_times": ["r²SCAN and HSE06 on the channel's crystal in our DFT code (4 atoms): 11 s on 16 vCPUs (Intel Xeon).", "melt and quench of the insulator on the channel with PET-MAD, 10 runs (306 atoms): 788 to 1,403 s each on 16 vCPUs (AMD EPYC, Intel Xeon).", "r²SCAN relaxation of the stack in our DFT code, 10 runs (396 atoms): 362 to 858 s each on 16 vCPUs (AMD EPYC, Intel Xeon).", "melt, quench and vibrations of the glass with PET-MAD, on its energy's gradient, 6 runs (118 atoms): 3,315 to 3,789 s each on 4 vCPUs (AMD EPYC).", "r²SCAN relaxation of the glass in our DFT code, 6 runs (118 atoms): 130 to 317 s each on 16 vCPUs (AMD EPYC, Intel Xeon).", "levels of the glass in our DFT code, once with HSE06 and twice with dielectric-dependent PBE0, 6 runs (118 atoms): 250 to 308 s each on 16 vCPUs (AMD EPYC, Intel Xeon)."]}